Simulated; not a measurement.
{"formula": "Ce2Pt4BeSi3", "space_group": "P-4m2", "property": "Bader charges", "method": {"name": "r²SCAN, with Bader's analysis of the density", "program": "our DFT code", "known_error": "In our tests on over 100 crystals, our DFT code's and VASP's mean charges of an element differed by 0.01 e in the median, and by about 0.3 e at most, in perchlorates, where our DFT code's match a calculation with all the electrons."}, "notes": ["Sites are numbered by element in the order of the structure's list, and are given only where an element's atoms differ by 0.05 e or more.", "A Bader charge is not an oxidation state: in a salt it's usually smaller, and in an alloy it also counts how the atoms share the space.", "Our own script averages the atoms' charges, and gives any maximum of the density on a bond between two like atoms of a non-metal or metalloid to those atoms.", "Electrons between the atoms, as in an electride, count as an atom's unless the density has a maximum there.", "The values leave out spin–orbit coupling.", "The remaining notes are on the crystal's structure and ground state.", "r²SCAN leaves the 4f electron of trivalent Ce at the Fermi level, which can make an insulator a metal. A partly filled 4f shell has several states in r²SCAN, and a calculation can end in one that is up to 0.1 eV per atom above the lowest.", "r²SCAN can give a metal moments that are too large, or that the real one lacks, and can choose the wrong order."], "values": {"mean_charges_e": {"Ce": 1.63, "Pt": -1.8, "Be": 1.44, "Si": 0.83}, "charges_of_unlike_sites_e": {"Pt1": -1.26, "Pt2": -1.27, "Pt3": -2.33}, "mean_basin_volumes_Å3": {"Ce": 19.1, "Pt": 24.3, "Be": 3.2, "Si": 11.9}}, "structure": {"cell": {"a": 4.213, "c": 9.813}, "sites": [["Ce", "2g", 0, 0.5, 0.2597], ["Pt", "1a", 0, 0, 0], ["Pt", "1b", 0.5, 0.5, 0], ["Pt", "2g", 0, 0.5, 0.6215], ["Be", "1c", 0.5, 0.5, 0.5], ["Si", "1d", 0, 0, 0.5], ["Si", "2g", 0, 0.5, 0.8672]], "relaxed_in": "r²SCAN", "starting_structure": "a calculated one from the Alexandria database"}, "ground_state": {"method": "r²SCAN", "program": "our DFT code", "energy_above_hull_meV_per_atom": 4, "magnetic_order": "antiferromagnetic"}, "run_times": {"this_property": ["Our DFT code, r²SCAN single point with Bader charges (20 atoms, 288 k-points, spin-polarised): 2.6 min on 16 vCPUs (AMD EPYC)."]}}